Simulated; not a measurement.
{"formula": "La3BiSe6", "space_group": "Cmc2_1", "property": "surface energy and band edges", "of": {"face": "(0 2 1)", "terminations": ["2.5 Se (out of 3 Se), with La at 0.28 Å beneath it as cut", "0.5 Se (out of 3 Se), with Bi at 0.49 Å beneath it as cut"]}, "method": {"name": "r²SCAN+rVV10 on a slab", "program": "dft"}, "notes": ["The cut shares one plane's atoms unevenly between the two sides, and a face that ends in a whole plane can have very different values.", "The cut breaks 7.6 La–Se (2.99 to 3.26 Å) and 3.4 Bi–Se (2.84 to 3.27 Å) bonds per nm², for the two new faces together.", "The slab's two sides differ, so its energy and stress are their means, and any pair of numbers is in the order of the terminations.", "The slab is bare and stoichiometric. A learned potential (PET-OMat) chose its cut.", "The values leave out spin–orbit coupling.", "The remaining notes are on the crystal's structure and ground state.", "Without spin–orbit coupling, the gap in r²SCAN+rVV10 of a compound of Pb, Bi or Po can be far wider than the real one, as it is in PbTe and Bi₂Te₃.", "With spin–orbit coupling a gap in r²SCAN+rVV10 is usually too narrow, so it needn't be nearer the real one than the gap without."], "caution": "Some of these results are doubtful; see the notes after them.", "structure": {"cell": {"a": 11.533, "b": 14.451, "c": 7.329}, "sites": [["La", "4a", 0, 0.0972, 0], ["La", "8b", 0.185, 0.3992, 0.0965], ["Bi", "4a", 0, 0.324, 0.6147], ["Se", "4a", 0, 0.2675, 0.2442], ["Se", "4a", 0, 0.4919, 0.855], ["Se", "8b", 0.1645, 0.0303, 0.2957], ["Se", "8b", 0.1686, 0.2369, 0.8104]], "relaxed_in": "r²SCAN+rVV10", "starting_structure": "a calculated one from the Alexandria database", "slab": {"atoms": 120, "thickness_A": 15.4, "surface_cell": {"a": 11.8, "b": 20.13, "gamma": 91.5}}}, "values": {"mean_surface_energy_J_per_m2": null, "ionisation_energy_eV": null, "electron_affinity_eV": null}, "ground_state": {"method": "r²SCAN+rVV10", "program": "dft", "energy_above_hull_meV_per_atom": 58, "magnetic_order": "none"}, "notes_on_the_results": {"notes": ["As cut, the slab has an electric field inside, from a polar cut or from charge that passes between its sides, and it wasn't relaxed. Another termination of this face needn't have one. Such a field tilts a slab's levels, and makes its energy depend on its thickness. So its figures are unreliable, and none is given as a value.", "The remaining notes are on the crystal's structure and ground state.", "The ground state's band edges weren't searched for again with spin–orbit coupling, so its gap with that may be too wide."], "on_the_method": {"known_error": "None applies, since it gives no value."}}, "run_times": {"this_property": ["The learned potential PET-OMat, first guess at the structure, which DFT may not use (20 atoms): 14 s on 4 vCPUs (AMD EPYC).", "The learned potential PET-OMat, screening and relaxations of candidate slabs, 4 runs (at most 128 atoms): from 59 s (1 face) to 8.3 min (13 faces) on 16 vCPUs (AMD EPYC), summing to 14 min.", "r²SCAN+rVV10 relaxation in a fixed cell, 8 runs (cell with vacuum): from 61 s (60 atoms, 6 k-points, 4 steps) to 2.9 min (60 atoms, 6 k-points, 7 steps) on 16 vCPUs (Intel Xeon), summing to 16 min.", "r²SCAN+rVV10 single point, 22 runs: from 16 s (40 atoms, 4 k-points, cell with vacuum) to 19 min (120 atoms, 15 k-points, cell with vacuum) on 16 vCPUs (Intel Xeon), summing to 56 min.", "r²SCAN+rVV10 single point, 4 runs (20 atoms): from 38 s (3×3×3 k-mesh) to 69 s (30 k-points) on 4 vCPUs (Intel Xeon), summing to 3.4 min.", "r²SCAN+rVV10 single point (120 atoms, 15 k-points, cell with vacuum): 12 min on 32 vCPUs (Intel Xeon).", "r²SCAN+rVV10 single point with band energies, 4 runs (60 atoms, cell with vacuum): from 3.0 min (9 k-points, bands at 14 k-points) to 5.4 min (12 k-points, bands at 14 k-points) on 16 vCPUs (Intel Xeon), summing to 18 min.", "r²SCAN+rVV10 single point with band energies, 2 runs (20 atoms, bands at 1 k-point): 36 s (16 k-points) and 45 s (3×3×3 k-mesh) on 4 vCPUs (Intel Xeon).", "HSE06 single point with band energies (20 atoms, 16 k-points, bands at 3 k-points): 37 s on 32 vCPUs (AMD EPYC).", "HSE06 single point, 4 runs (40 atoms, cell with vacuum): from 2.4 min (4 k-points) to 9.1 min (6 k-points) on 16 vCPUs (Intel Xeon), summing to 18 min.", "Together these used 40 vCPU-hours.", "These runs were for 8 cuts of its faces together."]}}